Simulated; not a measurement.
{"formula": "Sr2TbAlSe5", "space_group": "Cmc2_1", "property": "point defect", "of": {"defect": "Al vacancy"}, "method": {"name": "r²SCAN+rVV10 supercell at one k-point, searched from several starting structures in PBEsol, corrected for its size, and set against HSE06's band edges", "program": "VASP 6.6.1, with our DFT code for the band edges and the permittivity, and pydefect 0.10.1 for the correction", "known_error": "This sort of defect wasn't checked systematically, but donors' levels deeper than 0.1 eV were 0.4 eV from measured ones on average, and anion vacancies' 0.6 eV, and localised holes were up to 0.8 eV too deep; formation energies were 0.5 eV off for Schottky and Frenkel pairs, nearly all in halides, and a like calculation of neutral oxygen vacancies was 0.8 eV off."}, "notes": ["Charges from +3 to −3 were calculated, in a supercell of 54 atoms whose images lie 11.0 Å apart. There, at one mean-value k-point, away from Γ, VASP relaxed 44 defect structures with PBEsol, and then, with r²SCAN+rVV10, the best at each charge that the defect held. A relaxation stops, often at its first step in the second functional, once it is predicted to gain under 4 meV more in the first or 8 meV in the second, and that gain is counted. One that runs out of steps may have up to 50 meV left. The size correction (after Kumagai and Oba) uses a static permittivity of 12.5 to 13.1 by axis.", "At a charge of −1 or above, the vacancy's holes can bond the anions around it in many ways. So further starting structures brought those anions together, or moved one towards the empty site. The most promising new structures, if any, were also relaxed in r²SCAN+rVV10, and count where it finds them clearly lower. A still lower one isn't ruled out.", "The remaining notes are on the crystal's structure and ground state.", "Tb is calculated as trivalent, with its 4f electrons held in the core, so their moment and levels are left out. Its PAW file is pslibrary's, regenerated with an added f projector that was set by agreement with VASP.", "The gap in r²SCAN+rVV10 is usually too narrow, but the 4f levels that are left out, above all Pr's and Tb's, can really lie inside a wide gap, and make the real one narrower still."], "caution": "Some of these results are doubtful; see the notes after them.", "values": {"host_band_gap_eV": 2.46, "stable_charges": [1, -1, -2, -3], "further_charges_may_be_stable": true, "transition_levels": [{"charges": "+1/-1", "above_valence_band_eV": 0.89, "below_conduction_band_eV": 1.57}, {"charges": "-1/-2", "above_valence_band_eV": null, "below_conduction_band_eV": null}, {"charges": "-2/-3", "above_valence_band_eV": 1.88, "below_conduction_band_eV": 0.58, "kind": "hole localised at the defect"}], "formation_energy_with_fermi_level_at_valence_band_top_eV": {"+1": 0.74, "0": 2.14, "-1": 2.52, "-2": 3.73, "-3": 5.6}, "formation_energy_with_fermi_level_in_mid_gap_eV": 1.26, "growth_for_these_energies": {"favours_the_defect": "most", "chemical_potentials_from_elements_at_0_K_eV": {"Al": -2.56}, "in_equilibrium_with": ["the phases into which the crystal would decompose, in its place", "solid SrSe from the Materials Project", "solid SrAl₂Se₄ from the Materials Project", "solid SrTb₂Se₄ from the Materials Project", "solid Tb₈Se₁₅ from the Materials Project"]}, "opposite_growth": {"chemical_potentials_from_elements_at_0_K_eV": {"Al": 0.0}, "in_equilibrium_with": ["the phases into which the crystal would decompose, in its place", "elemental Al"], "adds_to_formation_energy_eV": 2.56}, "unpaired_electrons": {"+1": 0, "-1": 0, "-2": 1, "-3": 0}, "capture_of_a_carrier": {"charge_before": -2, "captures": "electron", "zero_phonon_line_eV": 0.58, "relaxation_energy_eV": 0.39, "mean_phonon_energy_meV": 17, "huang_rhys_factor": 22.7, "classical_barrier_to_nonradiative_capture_eV": 0.02, "emission_peak_if_radiative_eV": null, "emission_width_at_300_K_eV": null}}, "structure": {"cell": {"a": 4.088, "b": 18.367, "c": 12.823}, "sites": [["Sr", "4a", 0, 0.1168, 0], ["Sr", "4a", 0, 0.1248, 0.3561], ["Tb", "4a", 0, 0.2064, 0.655], ["Al", "4a", 0, 0.4425, 0.2549], ["Se", "4a", 0, 0.0423, 0.6505], ["Se", "4a", 0, 0.2941, 0.0053], ["Se", "4a", 0, 0.3166, 0.3137], ["Se", "4a", 0, 0.356, 0.6761], ["Se", "4a", 0, 0.4975, 0.9148]], "relaxed_in": "r²SCAN+rVV10", "starting_structure": "a calculated one from the Alexandria database"}, "ground_state": {"method": "r²SCAN+rVV10", "program": "our DFT code", "energy_above_hull_meV_per_atom": 8, "magnetic_order_without_4f_moments": "none"}, "notes_on_the_results": {"notes": ["Aligned by the mean electrostatic potential, HSE06's valence-band top lies 0.30 eV below r²SCAN+rVV10's, and its conduction-band bottom 0.13 eV above r²SCAN+rVV10's, whose gap is 2.03 eV with the supercell's settings. The 4f electrons of Tb are held in the core, so any band edge, level or trapping that they would bring is left out. Unless it is said below, a deep level stays put while those edges move, so its depth changes by that edge's shift.", "The level (+1/−1) takes more than one electron at once (negative U), and there the charge 0 lies 0.51 eV higher. The level (−1/−2) isn't settled, since if the localised hole comes out too deep, it comes out too near the valence band. The crossing (−1/−3) doesn't depend on that, and lies 1.54 eV above the valence-band top. At the level (−2/−3) the hole is localised on a single Se (one with 4 Sr neighbours). Its energy is taken from the orbital that it empties, in the distorted cell with that orbital filled, since r²SCAN would spread it out, and moves with the valence-band top from r²SCAN to HSE06.", "At a charge of −3, its 4 nearest Se (at first 2.33 to 2.46 Å away) move about 0.15 Å outwards. At a charge of −1, its 4 nearest Se (at first 2.33 to 2.46 Å away) move by up to 0.2 Å outwards and 0.5 Å inwards, and two Se have formed a bond of 2.42 Å. At a charge of +1, one Se atom nearby moves 2.7 Å, into the empty site, and then has 3 Se at 2.44 to 2.65 Å. At a charge of −2 the defect has the localised hole. 73% of its orbital is on one Se. The Se's 4 bonds to Sr, of 2.98 Å, lengthen by 0.12 Å.", "These energies put the crystal 8 meV per atom above its competing phases of other formulas, which is within the functional's error, so it is taken as level with them, which narrows the chemical potentials' range or fixes them.", "At a charge of −2 the defect can capture an electron from the conduction-band bottom, which frees 0.58 eV. The atoms then move, by 4.3 amu^½ Å in mass-weighted distance, and give 0.39 eV to phonons, so the emission peaks at 0.19 eV. Of that relaxation, 0.15 eV is the correction for the cell's size, mostly for the ions' polarisation beyond it. The motion and its forces are only those within the cell. By the forces that set off that motion, the phonons' mean energy is 17 meV, and so the Huang–Rhys factor is 23. That makes the band 0.19 eV wide at half its height in the cold, and 0.34 eV at 300 K. The two states' parabolas cross 0.02 eV up, which is the classical barrier to capture without light. Any error in HSE06's gap passes into these energies. Stiff modes rule the phonons' mean energy, so the Huang–Rhys factor is a lower bound. By these energies so much of what the capture frees goes to phonons that it would hardly give light, so its peak and width are only for information. In our tests in GaN, this method's emission peaks were 0.15 to 0.9 eV too low.", "These further numbers aren't settled. A state at a charge of +3 isn't counted, since this method can't put a further, loosely held hole on the same footing as the trapped first one. If it is counted, then by r²SCAN+rVV10's own states, at +3, +2, +1, 0, −1, −2 and −3, without the trapped one, (+3/+1) lies 0.05 eV above the valence-band top.", "These numbers aren't settled, and are only for information. Counted from the valence-band top, the runs put the level (−1/−2) at 1.21 eV.", "With the Fermi level less than 0.60 eV below the conduction-band bottom its energy is below zero, so it would form until it had pushed the Fermi level back.", "The size correction reaches 1.7 eV, so the energy at a charge of −3 is less sure. At a charge of +1 it has in effect become Se on Al's site beside a vacancy of Se. No barrier to that change was calculated, so a plain vacancy may persist, with other levels. Only the nearest neighbours are listed, so longer bonds may be left out. HSE06 often makes so wide a gap too narrow, by a few tenths of an eV or, in the widest, by over 2 eV, so levels may lie further from one edge or both than is given, and one just inside the true gap may be missed. The edges' error also passes into the formation energies of charged states, and of those with a shallow or localised carrier."]}, "run_times": {"this_property": ["Our DFT code, r²SCAN single point, 2 runs (18 atoms): 32 s (20 k-points) and 84 s (80 k-points) on 4 vCPUs (Intel Xeon).", "Our DFT code, r²SCAN single point with band energies (18 atoms, 20 k-points, bands at 48 k-points): 29 s on 16 vCPUs (Intel Xeon).", "Our DFT code, r²SCAN single point with band energies, 2 runs (18 atoms): 26 s (20 k-points, bands at 9 k-points) and 61 s (81 k-points, bands at 4 k-points) on 4 vCPUs (Intel Xeon).", "Our DFT code, HSE06 single point (18 atoms, 20 k-points): 3.3 min on 16 vCPUs (Intel Xeon).", "Our DFT code, r²SCAN DFPT Γ-point phonons, permittivity and Born charges with their ground state (18 atoms, 40 k-points, 384-point k-mesh for the field's response in a reduced basis): 40 min on 16 vCPUs (Intel Xeon).", "pydefect, finite-size charge corrections, 54 runs: 1 to 5 s each on 4 vCPUs, summing to 2.2 min.", "Its runs, timed or not, include those on the perfect crystal, and any on an element, but not those behind its hull of competing phases."]}}